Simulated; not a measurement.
{"formula": "Bi2WO6", "space_group": "Pca2_1", "property": "point defect", "of": {"defect": "Bi on W's site"}, "method": {"name": "HSE06 supercell at one k-point, with the atoms held where r²SCAN left them after a search in PBEsol, and corrected for its size", "program": "VASP 6.6.1, with our DFT code for the band gap and the permittivities, and pydefect 0.10.1 for the correction", "known_error": "This sort of defect wasn't checked systematically, but donors' levels deeper than 0.1 eV were 0.3 eV from measured ones on average, and anion vacancies' 0.5 eV."}, "notes": ["Charges from +1 to −1 were calculated, in a supercell of 144 atoms whose images lie 11.0 Å apart. There, at one mean-value k-point, away from Γ, VASP relaxed ten defect structures with PBEsol, and then, with r²SCAN, the best at each charge that the defect held. A relaxation stops, often at its first step in the second functional, once it is predicted to gain under 4 meV more in the first or 8 meV in the second, and that gain is counted. One that runs out of steps may have up to 50 meV left. The size correction (after Kumagai and Oba) uses a static permittivity of 34 to 49 by axis.", "No charge more negative than −1 was calculated, so any level at which this Bi takes electrons into its own s shell is missing. This Bi has no valence electron left to give once the defect's charge is −1, so at +1 the further holes are on the host's atoms. Only the nearest neighbours are listed, so longer bonds may be left out.", "In such a compound of Bi and W, HSE06's gap may be too wide as well as too narrow, and the levels' depths err with it."], "caution": "Some of these results are doubtful; see the notes after them.", "structure": {"cell": {"a": 5.48, "b": 16.569, "c": 5.5}, "sites": [["Bi", "4a", 0.0228, 0.0768, 0], ["Bi", "4a", 0.0242, 0.5768, 0.4917], ["W", "4a", -0.0042, 0.7503, 0.0297], ["O", "4a", 0.0701, 0.1422, 0.6092], ["O", "4a", 0.0755, 0.643, 0.0977], ["O", "4a", 0.2149, 0.7694, 0.7952], ["O", "4a", 0.2283, 0.2688, 0.8498], ["O", "4a", 0.2356, 1.0003, 0.2863], ["O", "4a", 0.2352, 0.5005, 0.7766]], "relaxed_in": "r²SCAN", "starting_structure": "a measured one from the Crystallography Open Database"}, "values": {"host_band_gap_eV": 3.35, "stable_charges": null, "transition_levels": [{"charges": "+1/-1", "above_valence_band_eV": null, "below_conduction_band_eV": null}]}, "ground_state": {"method": "r²SCAN", "program": "our DFT code", "energy_above_hull_meV_per_atom": 0, "magnetic_order": "none"}, "notes_on_the_results": {"notes": ["VASP then ran HSE06 on two of the defect's structures and on the perfect cell, with the atoms held. Those are the states that were stable in r²SCAN or might become so, and the hybrid hasn't tested any other charge. The valence-band top is the perfect cell's highest level, moved by r²SCAN's step from its k-point to the true top, and the gap of 3.4 eV is HSE06's by our DFT code. These values leave out spin–orbit coupling, which narrows the ground state's gap by 0.03 eV.", "As the Fermi level rises through the gap, the defect's charge seems to go from +1 to −1. (+1/−1) isn't settled: at a charge of 0, the search for a trapped hole found only one that has at most a quarter of its orbital on any one atom, and whose depth this method can't give. Such a carrier can still be a small polaron that one atom shares with its neighbours. By r²SCAN or r²SCAN+rVV10, with the self-interaction taken out, most that we examined had over two thirds of their orbital on seven atoms. Whatever that state's energy, the charges +1 and −1 cross 0.23 eV above the valence-band top and 3.13 eV below the conduction-band bottom, so the acceptor level is at least that deep. The charge of +1 may not be stable at all, since the state at a charge of 0 may lie lower.", "Counting from the valence-band top, the study from r²SCAN's energies, in the same gap, has (+1/−1) unsettled at 0.15 eV.", "At a charge of −1, it has 6 O at 2.04 to 2.25 Å, where W had 6 O at 1.79 to 2.18 Å. At a charge of +1, it has 6 O at 2.00 to 2.19 Å, where W had 6 O at 1.79 to 2.18 Å, and lies 0.3 Å off the site, and 2 O atoms have moved 0.9 Å off their sites, and two O have formed a bond of 1.58 Å.", "At a charge of +1, HSE06 leaves a force of 1.0 eV/Å, net of any in the perfect cell, on an atom, so that state might gain up to some tenths of an eV by relaxing.", "The remaining notes are on the crystal's structure and ground state.", "Without spin–orbit coupling, a wide gap in r²SCAN of an oxide of Bi is typically within about 10% of the measured edge of absorption."]}, "run_times": {"this_property": ["Our DFT code, r²SCAN single point (36 atoms, 18 k-points): 54 s on 4 vCPUs (Intel Xeon Platinum 8488C).", "Our DFT code, HSE06 single point with band energies (36 atoms, 18 k-points, bands at 1 k-point): 3.6 min on 16 vCPUs (AMD EPYC).", "Our DFT code, r²SCAN single point with band energies (36 atoms, 36 k-points, bands at 4 k-points): 41 s on 4 vCPUs (AMD EPYC).", "Our DFT code, r²SCAN DFPT Γ-point phonons, permittivity and Born charges with their ground state (36 atoms, 32 k-points, further k-points of its own for the field's response): 10 s on one H100 GPU.", "pydefect, finite-size charge corrections, 16 runs: 2 to 6 s each on 4 vCPUs (Intel Xeon), summing to 50 s.", "Its runs, timed or not, include those on the perfect crystal, and the semilocal search for the defect's structures."]}}